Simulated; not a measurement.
{"formula": "Sc2CrAlC", "space_group": "P4/mmm", "property": "magnetic ground state among collinear orders", "method": {"name": "r²SCAN", "program": "dft", "known_error": "On metals of V to Ni other than oxides and halides in our tests, it told rightly whether a magnet has a net moment or is an antiferromagnet in 82 of 96, made strong magnets' net moments 14% too large on average, and gave moments to 13 of 22 that have no magnetic order. Its competing phases and elements may have used any of our builds. Put on one zero, their energies agreed within 0.13 meV per atom in nine of ten, but about one magnetic run in fifty ended in another state."}, "notes": ["The moments are spins alone, and a site's is that within a sphere whose radius is about 0.4 of its atom's shortest bond.", "r²SCAN puts the magnetic metals Cr, Fe and Co too low in energy beside many of their compounds, so one that has been made can seem unstable, most of all where that element is among its competing phases.", "Plain r²SCAN's moments in the antiferromagnetic metals that we tested were about right where the measured ones are large, but 1 to 2 μB too high where those are about 2 μB or less. Plain r²SCAN also gives moments, small or large, to many metals that have no magnetic order."], "caution": "Some of these results are doubtful; see the notes after them.", "structure": {"cell": {"a": 4.504, "c": 3.975}, "sites": [["Sc", "2e", 0, 0.5, 0.5], ["Cr", "1a", 0, 0, 0], ["Al", "1c", 0.5, 0.5, 0], ["C", "1b", 0, 0, 0.5]], "relaxed_in": "r²SCAN", "starting_structure": "a calculated one from the Alexandria database"}, "values": {"magnetic_order": "antiferromagnetic", "kind_of_order_is_decided_in_this_method": true, "net_moment_μB_per_formula_unit": 0.0, "site_moments_μB": {"Cr": [2.19, -2.19]}, "list_of_orders": [{"order": "the ground state's order (spins opposed in all of the Cr–Cr pairs at 3.98 Å and all at 4.51 Å)", "energy_meV_per_magnetic_atom": -66}, {"order": "spins opposed in all of the Cr–Cr pairs at 3.98 Å and none at 4.51 Å", "energy_meV_per_magnetic_atom": -41}, {"order": "parallel spins", "energy_meV_per_magnetic_atom": 0}, {"order": "spins opposed in none of the Cr–Cr pairs at 3.98 Å and all at 4.51 Å", "energy_meV_per_magnetic_atom": 11.7}]}, "ground_state": {"method": "r²SCAN", "program": "dft", "energy_above_hull_meV_per_atom": 72}, "notes_on_the_results": {"notes": ["By their coarse meshes of k-points, the list's energies can be several meV off.", "Spins are opposed in all of the Cr–Cr pairs at 3.97 Å and in all at 4.50 Å. The spins form alternating (111) layers, 2.5 Å apart.", "This is the lowest state found from seven collinear starts. The list's distances and energies, per Cr, are from rougher runs with fewer k-points, on the structure relaxed from parallel spins. With the two compared states relaxed and with the full k-points, this state lies 66 meV per Cr below parallel spins. The list leaves out further states, from +21 up."]}}